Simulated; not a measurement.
{"formula": "Ba12Pd5O2", "space_group": "C2/m", "property": "orbital make-up of the electronic states", "method": {"name": "r²SCAN, with Löwdin's projections of the states", "program": "our DFT code", "known_error": "In our tests on 61 crystals, our DFT code and VASP agreed within 0.05 eV on a centre and 1 point on a share nine times in ten, but another choice of orbitals often changes a share by 10 to 60% of itself, and typically moves a centre by 0.1 eV, or by 0.3 for an early metal's d and 0.7 for a metal's p."}, "notes": ["Our DFT code projects the states on free atoms' orbitals, made orthogonal by Löwdin's method, and our own script averages over energy, so counts and shares are approximate.", "A shell's centre is the mean energy of the middle 80% of its filled states, over all its element's atoms, and its marks are the means around their 10% and 90% points. Its count includes its share of the bonds, so a formally empty shell has one too.", "What a shell has below the lowest energy that is counted, as in the 2s bands of N, O and F, is left out, so its count can be short.", "Energies are from the Fermi level, and states are counted down to −12 eV, or −17 for Ba 5p. A shell may have gaps between its marks, so its centre is a mean and needn't be a level. Weight in a distant band can pull a mark far out, and the centre too.", "Densities of states are of both spins, and are converged to about 5%, except beside narrow peaks and in dips. Those at the Fermi level are averaged over about 0.1 eV, so beside a steep edge they take in its tail.", "The rest of the states lies in shells that aren't named, such as most elements' outer s, or in no orbital, as between the atoms. Most metals' empty p shells aren't projected on, so their neighbours' counts and shares take in part of that weight.", "The empty d shell of Ba is projected on for the shares, and not for the counts.", "The d shell of Ba is wide enough to take in part of the neighbours' states, so its weight at the Fermi level can be too high.", "These states are calculated without spin–orbit coupling, which would split Ba 5p."], "structure": {"cell": {"a": 17.831, "b": 8.168, "c": 9.945, "beta": 105.96}, "sites": [["Ba", "4i", 0.0065, 0, 0.3161], ["Ba", "4i", 0.4994, 0, 0.6925], ["Ba", "8j", 0.1524, 0.2461, 0.071], ["Ba", "8j", 0.1667, 0.2555, 0.5899], ["Pd", "2a", 0, 0, 0], ["Pd", "4i", 0.3164, 0, 0.16], ["Pd", "4i", 0.3208, 0, 0.6562], ["O", "4h", 0, 0.2489, 0.5]], "relaxed_in": "r²SCAN", "starting_structure": "a calculated one from the Alexandria database"}, "values": {"filled_shells": {"Ba 5p": {"electrons_per_atom": 6.0, "centre_eV": -14.31, "lower_mark_eV": -14.8, "upper_mark_eV": -14.0}, "Pd 4d": {"electrons_per_atom": 9.7, "centre_eV": -2.84, "lower_mark_eV": -3.0, "upper_mark_eV": -2.7}, "O 2p": {"electrons_per_atom": 5.3, "centre_eV": -3.99, "lower_mark_eV": -4.1, "upper_mark_eV": -3.7}}, "states_at_the_fermi_level_per_eV_per_atom": 0.39, "mean_states_per_eV_per_atom_in_ranges_from_the_fermi_level": {"−1.5 to 0 eV": 0.35, "−0.3 to 0 eV": 0.56, "0 to 0.3 eV": 0.53, "0 to 1.5 eV": 0.98}, "shares_at_the_fermi_level_percent": {"Ba 5d": 67, "Pd 4d": 3, "O 2p": 1, "the rest": 29}, "states_at_the_fermi_level_per_eV_per_atom_of_its_element": {"Ba 5d": 0.42, "Pd 4d": 0.042, "O 2p": 0.056}}, "ground_state": {"method": "r²SCAN", "program": "our DFT code", "energy_above_hull_meV_per_atom": 83, "magnetic_order": "none"}, "notes_on_the_results": {"notes": ["Within 1.5 eV of the Fermi level the density of states, per eV and atom and averaged over about 0.1 eV, is highest (1.28) at the upper end of that range. Unaveraged, it is under 0.002, as in a gap or a very light band, from about −1.58 to −0.98 eV."]}, "run_times": {"this_property": ["Our DFT code, r²SCAN single point with density of states, 2 runs (19 atoms, 100 k-points, 567-point k-mesh for the density of states): 93 s to 4.1 min each on 16 vCPUs.", "Of these, the runs added for the analysis of the shells (methods run: r²SCAN) used 66 vCPU-minutes.", "Of these, the runs added for the analysis of the Fermi level (methods run: r²SCAN) used 25 vCPU-minutes.", "A calculation may also rest on runs that weren't added for it."]}}